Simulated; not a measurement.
{"formula": "Ir5Zn2GeB2", "space_group": "P4/mbm", "property": "Mössbauer parameters", "of": {"nucleus": "193Ir"}, "method": {"name": "r²SCAN", "program": "dft", "known_error": "These runs use's own PAW data, which differ from the ground state's."}, "notes": ["Spin–orbit coupling is left out, which can move the gradients at and beside Ir. In our tests it moved some heavy elements' by next to nothing, and Bi's in Bi₂Se₃ by over half."], "caution": "Some of these results are doubtful; see the notes after them.", "structure": {"cell": {"a": 9.382, "c": 2.883}, "sites": [["Ir", "2c", 0, 0.5, 0.5], ["Ir", "8j", 0.0794, 0.2095, 0.5], ["Zn", "4g", 0.1742, 0.6742, 0], ["Ge", "2a", 0, 0, 0], ["B", "4g", 0.3738, 0.8738, 0]], "relaxed_in": "r²SCAN", "starting_structure": "a calculated one from the Alexandria database"}, "values": {"sites": {"Ir1": {"isomer_shift_mm_per_s": -0.62, "quadrupole_splitting_mm_per_s": 1.27, "Vzz_1e21_V_per_m2": 7.98, "asymmetry": 0.43, "Vzz_axis": "at right angles to c"}, "Ir2": {"isomer_shift_mm_per_s": -0.94, "quadrupole_splitting_mm_per_s": 0.76, "Vzz_1e21_V_per_m2": 4.9, "asymmetry": 0.18, "Vzz_axis": "at right angles to c"}}, "mean_isomer_shift_mm_per_s": -0.87}, "ground_state": {"method": "r²SCAN", "program": "dft", "energy_above_hull_meV_per_atom": 37, "magnetic_order": "none"}, "notes_on_the_results": {"notes": ["The parameters are for atoms at rest. Velocities are for the γ ray of 73 keV. The splitting has the sign of eQVzz, for the ground level's tabulated quadrupole moment Q of +751 mb (Stone, IAEA, INDC(NDS)-0833, 2021). A site's number counts its element's sites in the structure's order.", "At Ir1, a coarser mesh of k-points changes the quadrupole splitting by 0.09 mm/s.", "At Ir2, a coarser mesh of k-points changes the quadrupole splitting by 0.10 mm/s.", "By Löwdin's projections in the DFT code, Ir1's d orbitals hold 8.03 electrons, and dxy + dx²−y² − (dxz + dyz)/2 − dz² is −0.42, with z along the axis of Vzz; Ir2's d orbitals hold 8.11 electrons, and dxy + dx²−y² − (dxz + dyz)/2 − dz² is −0.32, with z along the axis of Vzz. These counts move charge from anions to cations, so they compare only between sites with like neighbours, and to about 0.03 electron. A positive imbalance makes Vzz more positive, but uneven p orbitals, which aren't counted, often outweigh it.", "The isomer shift is against Ir metal, from the density at the nucleus by a straight line that is fitted to the measured shifts of 7 sites. So few sites make the known error itself unsure, and five of them are complex ions, which we calculated in salts of our own choice."]}, "run_times": {"this_property": ["r²SCAN single point with electric field gradients (20 atoms, 750 k-points): 38 s on 4 vCPUs (AMD EPYC).", "r²SCAN single point with electric field gradients on a coarser k-mesh as a check (20 atoms, 352 k-points): 72 s on 4 vCPUs (Intel Xeon).", "r²SCAN single point (20 atoms, 352 k-points): 29 s on 16 vCPUs (Intel Xeon).", "Together these used 15 vCPU-minutes."]}}